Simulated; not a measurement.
{"formula": "Mg3RhCu2In3", "space_group": "P-62m", "property": "relaxed structure and formation energy", "method": {"name": "r²SCAN", "program": "dft", "known_error": "On alloys and other crystals with few anions or none in our tests, it missed measured formation enthalpies by 0.05 eV per atom and volumes by 1.5% on average. Its competing phases and elements may have used any of our builds. Put on one zero, their energies agreed within 0.13 meV per atom in nine of ten, but about one magnetic run in fifty ended in another state."}, "notes": ["A learned potential took the relaxation's first steps, and DFT finished it. No distortion of lower symmetry was looked for, except any that an order of spins or orbitals brings, so the crystal may be unstable against one.", "The hull is built from a list of measured and predicted phases of these elements, in the same method. Most of those were relaxed by a learned potential and then loosely by DFT, which in a few left the potential's cell as it was.", "In our tests the cohesive energies of 22 transition metals missed by 0.4 eV per atom on average, and a compound carries its elements' errors in proportion.", "The states at the Fermi level are averaged over about 0.1 eV.", "The formation energy is relative to hcp Mg, fcc Rh, fcc Cu and tetragonal In.", "Our list of phases has no other structure of this formula, so none was compared."], "values": {"formation_energy_eV_per_atom": -0.187, "energy_above_hull_meV_per_atom": 80, "cohesive_energy_eV_per_atom": 3.03, "band_gap_eV": 0.0, "states_at_fermi_level_per_eV_per_atom": 0.32, "unenhanced_sommerfeld_coefficient_mJ_per_K2_per_mol_of_atoms": 0.75, "density_g_per_cm3": 6.67, "volume_Å3_per_atom": 17.92, "magnetic_order": "none", "dimensions_of_bonding": 3, "is_polar": false, "nearest_neighbours_Å": {"Mg–Rh": 2.63, "Mg–Cu": 2.8, "Rh–In": 2.88}, "neighbours": {"Mg": "2 Rh at 2.63 Å, 2 Cu at 2.80 Å, 6 In (4 at 3.03 and 2 at 3.11 Å) and 2 Mg at 3.18 Å", "Rh": "6 Mg at 2.63 Å and 3 In at 2.88 Å", "Cu": "3 Mg at 2.80 Å, 6 In at 2.88 Å and 2 Cu at 3.18 Å", "In": "1 Rh at 2.88 Å, 4 Cu at 2.88 Å, 6 Mg (4 at 3.03 and 2 at 3.11 Å) and 2 In at 3.18 Å"}, "shortest_distances_of_other_pairs_Å": {"Rh–Rh": 3.18}, "lowest_mixture_of_other_formulas": [{"formula": "Mg2RhIn3", "space_group": "Pmma", "share_of_atoms": 0.667, "formation_energy_eV_per_atom": -0.337, "structure_is_by_analogy": true}, {"formula": "MgCu2", "space_group": "Fd-3m", "share_of_atoms": 0.333, "formation_energy_eV_per_atom": -0.126, "structure_is_from": "the Materials Project"}], "energy_above_that_mixture_meV_per_atom": 80}, "structure": {"cell": {"a": 7.649, "c": 3.182}, "sites": [["Mg", "3f", 0.2744, 0, 0], ["Rh", "1b", 0, 0, 0.5], ["Cu", "2c", "1/3", "2/3", 0], ["In", "3g", 0.6238, 0, 0.5]], "relaxed_in": "r²SCAN", "before_relaxation": {"source": "a calculated one from the Alexandria database", "space_group": "P-62m", "cell": {"a": 7.746, "c": 3.21}, "sites": [["Mg", "3f", 0.2749, 0, 0], ["Rh", "1b", 0, 0, 0.5], ["Cu", "2c", "1/3", "2/3", 0], ["In", "3g", 0.625, 0, 0.5]]}}, "notes_on_the_results": {"notes": ["No lower state came from starting with parallel or opposed spins."]}, "run_times": {"relaxation_and_ground_state": ["The learned potential PET-MAD, first guess at the structure, which DFT may not use (9 atoms): 11 s on 4 vCPUs (AMD EPYC).", "r²SCAN single point, 10 runs: from 7 s (9 atoms, 275 k-points, light settings) to 32 s (18 atoms, 150 k-points, spin-polarised, light settings) on 4 vCPUs (AMD EPYC), summing to 2.3 min.", "r²SCAN single point, 2 runs (18 atoms, spin-polarised, light settings): 25 s (198 k-points) and 31 s (216 k-points) on 16 vCPUs (AMD EPYC).", "r²SCAN relaxation (9 atoms, 300 k-points, 5 steps): 17 s on 4 vCPUs (AMD EPYC).", "r²SCAN relaxation (9 atoms, 735 k-points, 5 steps): 12 s on 16 vCPUs (AMD EPYC).", "r²SCAN single point with band energies (9 atoms, 300 k-points, bands at 152 k-points): 10 s on 16 vCPUs (AMD EPYC).", "Together these used 32 vCPU-minutes."]}}